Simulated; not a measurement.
{"formula": "Cs2NaBiCl6", "space_group": "Fm-3m", "property": "the gap in a hybrid made for molecules, with unscreened exchange at long range", "method": {"name": "a long-range corrected hybrid, starting from the crystal as relaxed in r²SCAN+rVV10", "program": "dft", "settings": {"hybrid": "CAM-B3LYP"}, "run_in": "CAM-B3LYP", "as_run": ["The DFT code calculated the crystal as relaxed in r²SCAN+rVV10, with no atom moved, in CAM-B3LYP, which has 19% exact exchange at short range and 65% at long range, with parameters fitted to molecules."], "in_general": "CAM-B3LYP (Yanai et al., 2004) and LC-ωPBE (Vydrov and Scuseria, 2006) lack a crystal's screening. Spin–orbit coupling and zero-point motion are left out. Allowing for those, in our tests CAM-B3LYP's gaps were 1 to 3 eV too wide in semiconductors and main-group oxides, and LC-ωPBE's 4 to 5, reaching 5 and 7 with partly filled d shells. CAM-B3LYP was within about 1 eV in alkali halides and alkaline-earth fluorides. The DFT code gives the levels and the moments. Our own scripts find the band edges, taking levels between the k-mesh's points from a like hybrid of shorter range.", "caveats": ["Spin–orbit coupling, which is left out, may narrow this gap. In our tests on 266 insulators with bismuth, pooled over methods from PBE and r²SCAN to hybrids and G₀W₀, it took 0.45 eV off the gap in the median, and up to 1.7."]}, "notes": ["The DFT code calculated the crystal as relaxed in r²SCAN+rVV10, with no atom moved, in CAM-B3LYP, which has 19% exact exchange at short range and 65% at long range, with parameters fitted to molecules."], "values": {"band_gap_by_CAM-B3LYP_in_eV": 7.46}, "structure": {"cell": {"a": 10.767}, "sites": [["Cs", "8c", 0.25, 0.25, 0.25], ["Na", "4a", 0, 0, 0], ["Bi", "4b", 0.5, 0.5, 0.5], ["Cl", "24e", 0.2502, 0, 0]], "relaxed_in": "r²SCAN+rVV10", "starting_structure": "a measured one from the Crystallography Open Database"}, "notes_on_the_results": {"notes": ["Band gap (CAM-B3LYP): 7.46 eV, indirect, from W to L. The least direct gap is 7.65 eV, at L. Spin–orbit coupling, which is left out, may narrow this gap. In our tests on 266 insulators with bismuth, pooled over methods from PBE and r²SCAN to hybrids and G₀W₀, it took 0.45 eV off the gap in the median, and up to 1.7. r²SCAN+rVV10's own gap is 4.18 eV, and its least direct gap is 4.35 eV."]}, "run_times": {"this_calculation": ["CAM-B3LYP single point (10 atoms, 16 k-points): 12 s on 16 vCPUs (AMD EPYC).", "The DFT code, double-range-separated hybrid single point with band energies (10 atoms, 16 k-points, bands at 2 k-points): 19 s on 16 vCPUs (AMD EPYC).", "Together these used 8.3 vCPU-minutes."]}}